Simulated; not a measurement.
{"formula": "C16H28CoN2O8", "space_group": "P-1", "property": "electric field gradients and quadrupole couplings", "method": {"name": "r²SCAN+rVV10", "program": "dft", "known_error": "In our tests on 74 crystals, none a known magnet or with a U, 83 quadrupole couplings lay typically 10% from the measured ones, but small ones can be far off, and in four salts with nearly degenerate d orbitals Fe's Mössbauer splittings were mostly 1.6 to 3 times too large."}, "notes": ["The gradients are for atoms at rest. Vzz is the tensor's principal value of largest size. A coupling is the size of eQVzz/h, for the isotope's tabulated quadrupole moment Q (Stone, IAEA, INDC(NDS)-0833, 2021). A site's number counts its element's sites in the structure's order.", "The gradients are those of the magnetic state, whose order, uneven filling of the orbitals or slight distortion can give a site a gradient or an asymmetry that the structure's symmetry forbids. Where it makes a site's atoms differ, the largest is given. An NQR line leaves out the hyperfine field of that order, which would split it.", "Our tests had no ²H, and no ¹⁴N in a molecule. Where water or a CH₃, NH₃ or NH₄ group turns, a measured coupling is an average, and can be far smaller.", "The remaining notes are on the crystal's structure and ground state.", "Without a U, the gap in r²SCAN+rVV10 of a compound with moments on an open d shell can be several times too narrow.", "r²SCAN+rVV10 can choose the wrong magnetic order, or give one to a crystal that really has none."], "caution": "Some of these results are doubtful; see the notes after them.", "structure": {"cell": {"a": 6.855, "b": 7.439, "c": 9.043, "alpha": 79.68, "beta": 69.39, "gamma": 86.24}, "sites": [["N", "2i", 0.0575, 0.1115, 0.1839], ["H", "2i", 0.0302, 0.3942, 0.1111], ["H", "2i", 0.0639, 0.4921, 0.6305], ["H", "2i", 0.1452, 0.7461, 0.1919], ["H", "2i", 0.1493, 0.7602, 0.6268], ["H", "2i", 0.1899, 0.0507, 0.3656], ["H", "2i", 0.2019, 0.9909, 0.6177], ["H", "2i", 0.2342, 0.3326, 0.1899], ["H", "2i", 0.2672, 0.4281, 0.4618], ["H", "2i", 0.2755, 0.7247, 0.3316], ["H", "2i", 0.3553, 0.0183, 0.1734], ["H", "2i", 0.3816, 0.4333, 0.9019], ["H", "2i", 0.3971, 0.1988, 0.6407], ["H", "2i", 0.4064, 0.4311, 0.6634], ["H", "2i", 0.4235, 0.1931, 0.9395], ["Co", "1a", 0, 0, 0], ["C", "2i", 0.1491, 0.7968, 0.297], ["C", "2i", 0.1518, 0.8624, 0.6992], ["C", "2i", 0.1542, 0.2949, 0.1141], ["C", "2i", 0.1642, 0.3794, 0.5839], ["C", "2i", 0.1961, 0.9984, 0.2583], ["C", "2i", 0.3103, 0.8106, 0.7829], ["C", "2i", 0.3025, 0.317, 0.6817], ["C", "2i", 0.3045, 0.3001, 0.9464], ["O", "2i", 0.0427, 0.2393, 0.5723], ["O", "2i", 0.1838, 0.2746, 0.85], ["O", "2i", 0.2725, 0.8716, 0.9147], ["O", "2i", 0.4663, 0.7218, 0.7184]], "relaxed_in": "r²SCAN+rVV10", "starting_structure": "a measured one from the Crystallography Open Database"}, "values": {"sites": {"N": {"Vzz_1e21_V_per_m2": -8.15, "asymmetry": 0.02, "isotope": "14N", "quadrupole_coupling_size_MHz": 4.03, "highest_NQR_line_MHz": 3.04}, "H1": {"Vzz_1e21_V_per_m2": 2.66, "asymmetry": 0.08, "isotope": "2H", "quadrupole_coupling_size_MHz": 0.184, "highest_NQR_line_MHz": 0.141}, "H2": {"Vzz_1e21_V_per_m2": 2.65, "asymmetry": 0.09, "isotope": "2H", "quadrupole_coupling_size_MHz": 0.183, "highest_NQR_line_MHz": 0.142}, "H3": {"Vzz_1e21_V_per_m2": 2.6, "asymmetry": 0.06, "isotope": "2H", "quadrupole_coupling_size_MHz": 0.18, "highest_NQR_line_MHz": 0.137}, "H4": {"Vzz_1e21_V_per_m2": 2.7, "asymmetry": 0.07, "isotope": "2H", "quadrupole_coupling_size_MHz": 0.187, "highest_NQR_line_MHz": 0.143}, "H5": {"Vzz_1e21_V_per_m2": 2.6, "asymmetry": 0.08, "isotope": "2H", "quadrupole_coupling_size_MHz": 0.18, "highest_NQR_line_MHz": 0.138}, "H6": {"Vzz_1e21_V_per_m2": 2.66, "asymmetry": 0.04, "isotope": "2H", "quadrupole_coupling_size_MHz": 0.183, "highest_NQR_line_MHz": 0.139}, "H7": {"Vzz_1e21_V_per_m2": 2.54, "asymmetry": 0.07, "isotope": "2H", "quadrupole_coupling_size_MHz": 0.176, "highest_NQR_line_MHz": 0.135}, "H8": {"Vzz_1e21_V_per_m2": 2.68, "asymmetry": 0.09, "isotope": "2H", "quadrupole_coupling_size_MHz": 0.185, "highest_NQR_line_MHz": 0.143}, "H9": {"Vzz_1e21_V_per_m2": 2.64, "asymmetry": 0.07, "isotope": "2H", "quadrupole_coupling_size_MHz": 0.182, "highest_NQR_line_MHz": 0.14}, "H10": {"Vzz_1e21_V_per_m2": 2.64, "asymmetry": 0.1, "isotope": "2H", "quadrupole_coupling_size_MHz": 0.182, "highest_NQR_line_MHz": 0.141}, "H11": {"Vzz_1e21_V_per_m2": 2.54, "asymmetry": 0.08, "isotope": "2H", "quadrupole_coupling_size_MHz": 0.175, "highest_NQR_line_MHz": 0.135}, "H12": {"Vzz_1e21_V_per_m2": 2.65, "asymmetry": 0.05, "isotope": "2H", "quadrupole_coupling_size_MHz": 0.183, "highest_NQR_line_MHz": 0.14}, "H13": {"Vzz_1e21_V_per_m2": 2.52, "asymmetry": 0.09, "isotope": "2H", "quadrupole_coupling_size_MHz": 0.174, "highest_NQR_line_MHz": 0.135}, "H14": {"Vzz_1e21_V_per_m2": 2.64, "asymmetry": 0.05, "isotope": "2H", "quadrupole_coupling_size_MHz": 0.182, "highest_NQR_line_MHz": 0.139}, "Co": {"Vzz_1e21_V_per_m2": 12.7, "asymmetry": 0.81, "Vzz_axis": "at 80° to its shortest bond (to O)", "isotope": "59Co", "quadrupole_coupling_size_MHz": 129, "highest_NQR_line_MHz": 25.8}, "C1": {"Vzz_1e21_V_per_m2": 3.89, "asymmetry": 0.21}, "C2": {"Vzz_1e21_V_per_m2": 2.81, "asymmetry": 0.39}, "C3": {"Vzz_1e21_V_per_m2": 2.77, "asymmetry": 0.32}, "C4": {"Vzz_1e21_V_per_m2": 3.79, "asymmetry": 0.32}, "C5": {"Vzz_1e21_V_per_m2": 2.93, "asymmetry": 0.25}, "C6": {"Vzz_1e21_V_per_m2": 3.69, "asymmetry": 0.43}, "C7": {"Vzz_1e21_V_per_m2": 4.3, "asymmetry": 0.15}, "C8": {"Vzz_1e21_V_per_m2": 4.41, "asymmetry": 0.14}, "O1": {"Vzz_1e21_V_per_m2": -18.6, "asymmetry": 0.97, "isotope": "17O", "quadrupole_coupling_size_MHz": 11.5, "highest_NQR_line_MHz": 3.06}, "O2": {"Vzz_1e21_V_per_m2": -18.3, "asymmetry": 0.81, "isotope": "17O", "quadrupole_coupling_size_MHz": 11.3, "highest_NQR_line_MHz": 3.09}, "O3": {"Vzz_1e21_V_per_m2": 10.2, "asymmetry": 0.95, "isotope": "17O", "quadrupole_coupling_size_MHz": 6.31, "highest_NQR_line_MHz": 1.68}, "O4": {"Vzz_1e21_V_per_m2": -14.1, "asymmetry": 0.22, "isotope": "17O", "quadrupole_coupling_size_MHz": 8.75, "highest_NQR_line_MHz": 2.6}}}, "ground_state": {"method": "r²SCAN+rVV10", "program": "dft", "energy_above_hull_meV_per_atom": 199, "magnetic_order": "ferromagnetic", "kind_of_order_is_decided_in_this_method": false}, "notes_on_the_results": {"notes": ["By Löwdin's projections, Co's d orbitals hold 7.30 electrons, and dxy + dx²−y² − (dxz + dyz)/2 − dz² is +0.21, with z along the axis of Vzz. These counts move charge from anions to cations, so they compare only between sites with like neighbours, and to about 0.03 electron. A positive imbalance makes Vzz more positive, but uneven p orbitals, which aren't counted, often outweigh it.", "Where the asymmetry is near 1, Vzz's sign and axis say little.", "The remaining notes are on the crystal's structure and ground state.", "The magnetic order is undecided, since the lowest states are too close to rank with confidence.", "With one of its ions in another spin state, the crystal lies lower than in the state to which the values belong."]}, "run_times": {"this_property": ["r²SCAN+rVV10 single point with electric field gradients, 2 runs (55 atoms, 96 k-points, spin-polarised): 1.7 to 2.5 min each on 16 vCPUs.", "r²SCAN+rVV10 single point (55 atoms, 96 k-points, spin-polarised): 2.1 min on 16 vCPUs (AMD EPYC).", "Together these used 1.7 vCPU-hours."]}}